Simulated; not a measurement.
{"material": "amorphous Si₆₀B₃₂Al₈ oxynitride with 50% N", "family": "silicate glasses and oxynitrides", "design": {"base": "Si", "second": "Al", "second_percent": 8, "third": "B", "third_percent": 32, "fourth": null, "fourth_percent": 0, "nitrogen": 50}, "nominal_atomic_percent": {"Al": 3.28, "B": 13.11, "N": 29.51, "O": 29.51, "Si": 24.59}, "method": "One cell of this glass, which learned potentials quenched from the melt and DFT then relaxed. One cell's values scatter about the glass's. Springs kept the hot anions from pairing. So fast a quench leaves more disorder than a real glass has, and the composition may really crystallise or unmix. VASP then calculated the cells in r²SCAN+rVV10 at one k-point, without spin. A learned potential proposes how the ions follow a strain or a field, and directions in which it slides are pinned. That can leave one cell's modulus a fifth too high. The moduli are Voigt's averages, an upper bound. Neighbours are counted within 1.32 times the cation's usual distance to its three nearest anions, and their means are over the cations. The mean bond length averages each kind of bond's median. The formation energy is from the elements' crystals and molecules, with no correction. The electrons' responses are plain r²SCAN's. The spectrum is of independent electrons on a finer mesh, with the empty bands raised by HSE06's shift. Tauc's line is fitted where α is 30,000 to 200,000 per cm, and no gap is given where it ends well below the cells' lowest transitions. The index is at 633 nm, from ε∞ in a finite field, with that spectrum's dispersion.", "check_against_measurements": {"summary": "Against measurements on dense films and bulk glasses of oxides and oxynitrides, this method's mean error, and its root-mean-square error in a change, were: density 1% low and 5% (45 cases); Young's modulus 18% low and 21% (29 cases); index 1% high and 3% (34 cases); dielectric constant κ 3% low and 37% (76 cases); Tauc gap 13% low and 23% (31 cases, and 1 with no value). Over amorphous materials of all sorts, they were 1% high and 2% for 50 bond lengths, and 1% high and 13% for 53 coordination numbers. No formation energy or thermal conductivity was compared.", "properties": {"density": {"bar": "met", "least_change_taken_as_resolved": "12%"}, "Young's modulus": {"bar": "missed, with an error in a change of 21% (23% among films), against a bar of 11% and 64% for predicting no change", "least_change_taken_as_resolved": "26%"}, "refractive index": {"bar": "missed, with an error in a change of 4.1% among films, against a bar of 3.5% and 19% for predicting no change", "least_change_taken_as_resolved": "7%"}, "dielectric constant κ": {"bar": "missed, with an error in a change of 37% (45% among films), against a bar of 15% and 90% for predicting no change", "least_change_taken_as_resolved": "57%"}, "Tauc gap": {"bar": "missed, with an error in a change of 23%, against a bar of 9% and 39% for predicting no change", "least_change_taken_as_resolved": "26%"}, "mean bond length": {"bar": "missed, with an error in a change of 2.7% among films, against a bar of 2% and 22% for predicting no change", "least_change_taken_as_resolved": "4%"}, "mean coordination number": {"bar": "missed, with an error in a change of 13% (15% among films), against a bar of 10% and 69% for predicting no change", "least_change_taken_as_resolved": "17%"}}}, "caution": "Some of these results are doubtful; see the notes after them.", "atoms_in_the_cell": {"Al": 3, "B": 13, "N": 30, "O": 29, "Si": 25}, "density_g_per_cm3": 2.43, "mean_coordination": 3.61, "mean_bond_length_angstrom": 1.629, "formation_energy_ev_per_atom": -1.821, "failures": ["It gave no elastic constants. They came out unstable, which this method's noise can cause."], "structure_from_the_learned_potential": {"cubic_cell_side_angstrom": 10.726, "positions_angstrom": {"Al": [[2.369, 7.385, 7.077], [4.505, 7.681, 8.873], [1.283, 10.256, 7.073]], "B": [[3.238, 9.779, 1.49], [6.857, 2.731, 5.055], [8.348, 4.193, 0.396], [6.887, 0.985, 3.283], [3.126, 1.31, 8.356], [6.633, 8.935, 7.721], [9.331, 6.426, 5.567], [0.532, 4.004, 8.354], [10.278, 10.433, 2.89], [5.956, 1.325, 1.033], [9.891, 6.156, 0.91], [4.669, 8.96, 6.249], [8.617, 10.33, 7.249]], "N": [[7.539, 2.085, 3.956], [8.12, 0.344, 6.155], [8.956, 10.724, 10.652], [3.989, 2.47, 4.404], [0.811, 9.438, 9.922], [9.511, 0.921, 2.552], [2.858, 0.082, 0.54], [1.522, 8.722, 6.166], [4.432, 8.709, 4.845], [8.047, 9.177, 7.799], [1.351, 4.938, 3.041], [6.044, 1.999, 6.015], [2.922, 2.859, 1.595], [10.347, 9.955, 4.288], [6.983, 0.934, 1.811], [10.072, 1.857, 5.102], [6.209, 0.021, 4.088], [4.978, 6.623, 0.325], [9.836, 7.714, 5.829], [5.063, 1.796, 0.262], [8.872, 2.838, 0.478], [1.258, 4.798, 7.655], [1.049, 7.619, 3.535], [5.808, 9.739, 6.74], [3.849, 3.967, 6.744], [10.11, 10.179, 7.114], [2.698, 8.364, 1.375], [0.188, 9.73, 1.804], [0.176, 7.144, 0.545], [3.711, 6.45, 3.123]], "O": [[2.336, 6.015, 5.528], [3.737, 8.953, 9.698], [0.505, 1.318, 0.098], [9.971, 7.539, 8.646], [5.086, 4.32, 9.461], [0.686, 3.902, 0.604], [5.781, 6.321, 5.017], [6.981, 4.522, 0.548], [6.156, 7.941, 8.483], [4.089, 10.209, 2.487], [9.736, 3.58, 3.077], [9.171, 5.294, 0.081], [1.548, 0.962, 6.159], [10.53, 3.183, 9.03], [9.993, 5.508, 4.796], [2.992, 2.12, 9.457], [9.627, 6.029, 2.264], [6.185, 5.104, 7.366], [1.541, 1.653, 3.547], [2.672, 5.584, 0.838], [1.515, 3.492, 5.367], [3.841, 6.17, 8.155], [5.762, 8.146, 2.895], [1.768, 7.351, 8.744], [3.831, 1.459, 7.236], [3.919, 8.3, 7.168], [2.399, 0.077, 8.451], [7.032, 4.073, 5.074], [8.17, 6.109, 6.209]], "Si": [[10.558, 10.474, 0.212], [9.217, 2.183, 3.657], [8.555, 1.106, 1.066], [2.137, 6.279, 3.821], [4.392, 2.462, 6.032], [0.404, 8.502, 4.914], [3.626, 6.831, 1.361], [1.026, 1.986, 5.08], [0.974, 8.199, 1.833], [10.507, 2.747, 10.641], [9.516, 8.415, 7.377], [10.35, 5.032, 3.307], [2.971, 2.302, 3.202], [9.7, 0.241, 5.521], [1.939, 4.318, 1.514], [2.466, 9.868, 9.885], [6.47, 0.311, 5.804], [5.674, 5.201, 10.665], [6.771, 5.406, 5.911], [5.157, 9.555, 3.534], [2.251, 4.507, 6.36], [4.933, 7.252, 4.026], [3.418, 1.718, 0.297], [0.509, 7.759, 9.65], [4.701, 4.84, 7.939]]}}, "structure_relaxed_by_dft": {"cubic_cell_side_angstrom": 10.73, "positions_angstrom": {"Al": [[2.395, 7.383, 7.089], [4.506, 7.662, 8.908], [1.293, 10.252, 7.073]], "B": [[3.228, 9.797, 1.494], [6.86, 2.738, 5.06], [8.354, 4.195, 0.396], [6.884, 1.0, 3.289], [3.123, 1.305, 8.356], [6.63, 8.925, 7.733], [9.343, 6.43, 5.57], [0.532, 4.004, 8.355], [10.283, 10.437, 2.894], [5.946, 1.329, 1.032], [9.903, 6.156, 0.914], [4.678, 8.964, 6.261], [8.62, 10.319, 7.247]], "N": [[7.543, 2.092, 3.962], [8.129, 0.331, 6.149], [8.952, 10.719, 10.667], [3.986, 2.456, 4.415], [0.8, 9.44, 9.921], [9.509, 0.917, 2.561], [2.857, 0.084, 0.533], [1.548, 8.724, 6.159], [4.437, 8.727, 4.851], [8.049, 9.165, 7.799], [1.361, 4.935, 3.046], [6.052, 2.005, 6.025], [2.919, 2.853, 1.6], [10.364, 9.957, 4.291], [6.973, 0.941, 1.818], [10.073, 1.856, 5.111], [6.198, 0.039, 4.093], [4.959, 6.639, 0.286], [9.854, 7.715, 5.832], [5.062, 1.813, 0.255], [8.876, 2.835, 0.473], [1.254, 4.811, 7.662], [1.06, 7.617, 3.538], [5.819, 9.741, 6.75], [3.836, 3.96, 6.744], [10.117, 10.165, 7.119], [2.698, 8.377, 1.375], [0.192, 9.739, 1.806], [0.18, 7.146, 0.55], [3.719, 6.454, 3.12]], "O": [[2.338, 6.015, 5.531], [3.738, 8.959, 9.695], [0.507, 1.312, 0.081], [9.968, 7.526, 8.657], [5.097, 4.331, 9.446], [0.7, 3.901, 0.586], [5.797, 6.35, 5.002], [6.987, 4.533, 0.529], [6.153, 7.924, 8.486], [4.065, 10.243, 2.503], [9.765, 3.571, 3.077], [9.186, 5.291, 0.087], [1.536, 0.975, 6.188], [10.533, 3.171, 9.023], [10.004, 5.508, 4.803], [2.986, 2.124, 9.451], [9.642, 6.025, 2.271], [6.165, 5.128, 7.35], [1.551, 1.622, 3.567], [2.67, 5.591, 0.847], [1.501, 3.497, 5.367], [3.818, 6.17, 8.147], [5.74, 8.177, 2.877], [1.764, 7.36, 8.745], [3.846, 1.441, 7.242], [3.936, 8.292, 7.176], [2.392, 0.071, 8.455], [7.023, 4.086, 5.074], [8.175, 6.125, 6.209]], "Si": [[10.56, 10.473, 0.212], [9.219, 2.187, 3.666], [8.552, 1.105, 1.075], [2.15, 6.277, 3.824], [4.395, 2.456, 6.042], [0.422, 8.506, 4.917], [3.63, 6.845, 1.354], [1.024, 1.985, 5.089], [0.975, 8.203, 1.835], [10.511, 2.746, 10.64], [9.515, 8.402, 7.386], [10.367, 5.028, 3.315], [2.978, 2.278, 3.203], [9.708, 0.237, 5.524], [1.942, 4.317, 1.519], [2.459, 9.864, 9.89], [6.475, 0.314, 5.813], [5.678, 5.212, 10.655], [6.773, 5.426, 5.903], [5.141, 9.584, 3.538], [2.243, 4.502, 6.367], [4.929, 7.275, 4.021], [3.416, 1.723, 0.291], [0.507, 7.758, 9.659], [4.688, 4.843, 7.928]]}}, "notes_on_the_results": {"known_limit": "Over the 6 cells of amorphous Si₆₀B₃₂Al₈ oxynitride with 50% N, 11 of the 79 B atoms have only two neighbours. The learned potential's fast quench often leaves such atoms, so boron's coordination here, and the properties that depend on it, needn't be a real glass's. "}, "run_times": ["melt and quench on the learned potential PET-MAD-S 1.6 (with VASP's single points, to correct its pressure), 6 runs (100 atoms): 7,061 to 8,335 s each on 4 vCPUs (AMD EPYC).", "r²SCAN+rVV10 relaxation in VASP, 6 runs (100 atoms): 189 to 403 s each on 16 vCPUs (AMD EPYC, Intel Xeon).", "r²SCAN response to a field in VASP, 3 runs (100 atoms): 613 to 1,052 s each on 16 vCPUs (AMD EPYC, Intel Xeon).", "r²SCAN+rVV10 force constants in VASP, 3 runs (100 atoms): 433 to 782 s each on 16 vCPUs (AMD EPYC, Intel Xeon).", "r²SCAN+rVV10 elastic constants in VASP, 5 runs (100 atoms): 484 to 852 s each on 16 vCPUs (AMD EPYC).", "HSE06 levels in VASP, 4 runs (100 atoms): 88 to 829 s each on 16 vCPUs (AMD EPYC, Intel Xeon).", "r²SCAN optical spectrum in VASP, 4 runs (100 atoms): 343 to 610 s each on 16 vCPUs (AMD EPYC).", "r²SCAN response to a field in VASP, with no result: 75 s on 16 vCPUs (AMD EPYC).", "r²SCAN response to a field in VASP (again, by damped steps, as the Born charges had missed their sum rule) (100 atoms): 1,534 s on 16 vCPUs (AMD EPYC).", "r²SCAN+rVV10 elastic constants in VASP, with no result: 1,385 s on 16 vCPUs (Intel Xeon)."]}